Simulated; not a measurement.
{"formula": "Zr6CrTe2", "space_group": "P-62m", "property": "altermagnetism and spin splitting", "method": {"name": "r²SCAN", "program": "dft", "known_error": "Its classing of a given order agreed with a second analysis for all 137 antiferromagnets in our tests, so it is as sure as the calculated order and structure."}, "notes": ["The values leave out spin–orbit coupling.", "The remaining notes are on the crystal's structure and ground state.", "r²SCAN can give a metal moments that are too large, or that the real one lacks, and can choose the wrong order.", "r²SCAN puts the magnetic metals Cr, Fe and Co too low in energy beside many of their compounds, so this crystal's energy above the hull may be too high."], "structure": {"cell": {"a": 7.768, "c": 3.755}, "sites": [["Zr", "3f", 0.4065, 0, 0], ["Zr", "3g", 0.7561, 0, 0.5], ["Cr", "1a", 0, 0, 0], ["Te", "2d", "1/3", "2/3", 0.5]], "relaxed_in": "r²SCAN", "starting_structure": "a calculated one from the Alexandria database"}, "values": {"is_altermagnet": false, "largest_spin_moment_within_a_sphere_μB": 2.65}, "ground_state": {"method": "r²SCAN", "program": "dft", "energy_above_hull_meV_per_atom": 25, "magnetic_order": "antiferromagnetic"}, "notes_on_the_results": {"notes": ["In the calculated order, spins are parallel out to 7.51 Å, and opposed in 2/3 of the Cr–Cr pairs at 7.77 Å and in 2/3 at 8.63 Å. The real crystal's pattern can be another.", "It isn't an altermagnet, since a translation takes one spin's atoms to the other's, which makes the two spins' bands the same at every k-point. None of the orders that were searched is one."]}}